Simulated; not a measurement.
{"formula": "PdIn3Sn", "space_group": "C2/m", "property": "plasma frequency and Fermi velocity", "method": {"name": "r²SCAN", "program": "The DFT code and BoltzTraP2 26.3.1", "known_error": "In our tests on 28 metals, its plasma frequencies missed the measured ones by 13% in the median and were mostly too high, most of all in the magnets Fe and FeSn, at 1.7 and 2.6 times the measured."}, "notes": ["BoltzTraP2 interpolated the bands from 5294 irreducible k-points. The sums over the Fermi surface are at 300 K, without spin–orbit coupling. The plasma frequency is Drude's, unscreened. All electrons are taken to have one mean free path λ, which isn't calculated. Correlations that make electrons heavier are left out.", "The remaining notes are on the crystal's structure and ground state.", "r²SCAN puts grey tin, the reference for Sn, about 0.1 eV per atom too far below white tin, the metal (against the real difference in Mehl et al., arXiv:2010.07168). So a metal's formation energy can be about 0.1 eV too high for each Sn atom, as our fit to measured intermetallics also finds, with a wide scatter. That changes its energy above the hull only where elemental Sn is a competing phase."], "values": {"plasma_frequency_eV": 5.63, "rms_fermi_velocity_1e5_m_per_s": 8.69, "resistivity_times_mean_free_path_1e-16_ohm_m2": 14.2, "lowest_plasma_frequency_eV": 5.13, "highest_plasma_frequency_eV": 6.46, "resistivity_times_mean_free_path_along_best_axis_1e-16_ohm_m2": 11.5, "resistivity_times_mean_free_path_along_worst_axis_1e-16_ohm_m2": 16.5}, "structure": {"cell": {"a": 11.084, "b": 8.707, "c": 6.611, "beta": 130.28}, "sites": [["Pd", "4i", 0.2423, 0, 0.1182], ["In", "4i", 0.4506, 0, 0.6727], ["In", "8j", 0.2224, 0.3024, 0.1945], ["Sn", "4i", 0.0721, 0, 0.3046]], "relaxed_in": "r²SCAN", "starting_structure": "a calculated one from the Alexandria database"}, "ground_state": {"method": "r²SCAN", "program": "dft", "energy_above_hull_meV_per_atom": 113, "magnetic_order": "none"}, "notes_on_the_results": {"notes": ["The plasma frequency is 6.46 eV at 5° from the normal to the ab plane, 5.19 along b and 5.13 at 5° from a, with a root mean square of 5.63. On their own k-mesh, these sums have 0.39 states per eV and atom at the Fermi level.", "The resistivity times λ is 11.5 × 10⁻¹⁶ Ω m² at 4° from the normal to the ab plane, 15.9 along b and 16.5 at 4° from a, with a harmonic mean of 14.2."]}, "run_times": {"this_property": ["r²SCAN single point with band energies, 13 runs (10 atoms, 192 k-points): from 18 s (bands at 93 k-points) to 86 s (bands at 1,323 k-points) on 16 vCPUs (Intel Xeon), summing to 8.2 min.", "BoltzTraP2, band interpolation and Boltzmann transport, 4 runs (10 atoms, 7 bands): from 9 s (93 irreducible k-points) to 25 s (1,777 irreducible k-points) on 4 vCPUs (AMD EPYC), summing to 64 s.", "BoltzTraP2, band interpolation and Boltzmann transport (10 atoms, 7 bands, 5,294 irreducible k-points): 99 s on 32 vCPUs (AMD EPYC).", "Together these used 3.2 vCPU-hours."]}}